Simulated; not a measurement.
{"formula": "AgTeSe", "space_group": "R3m", "property": "Bader charges", "method": {"name": "r²SCAN+rVV10, with Bader's analysis of the density", "program": "our DFT code", "known_error": "In our tests on over 100 crystals, our DFT code's and VASP's mean charges of an element differed by 0.01 e in the median, and by about 0.3 e at most, in perchlorates, where our DFT code's match a calculation with all the electrons."}, "notes": ["A Bader charge is not an oxidation state: in a salt it's usually smaller, and in an alloy it also counts how the atoms share the space.", "Our own script averages the atoms' charges, and gives any maximum of the density on a bond between two like atoms of a non-metal or metalloid to those atoms.", "Electrons between the atoms, as in an electride, count as an atom's unless the density has a maximum there.", "The values leave out spin–orbit coupling."], "values": {"mean_charges_e": {"Ag": 0.28, "Te": 0.13, "Se": -0.4}, "mean_basin_volumes_Å3": {"Ag": 19.5, "Te": 33.4, "Se": 29.0}}, "structure": {"cell": {"a": 4.213, "c": 15.979}, "sites": [["Ag", "3a", 0, 0, 0], ["Te", "3a", 0, 0, 0.4301], ["Se", "3a", 0, 0, 0.5871]], "relaxed_in": "r²SCAN+rVV10", "starting_structure": "a calculated one from the Alexandria database"}, "ground_state": {"method": "r²SCAN+rVV10", "program": "our DFT code", "energy_above_hull_meV_per_atom": 47, "magnetic_order": "none"}, "run_times": {"this_property": ["Our DFT code, r²SCAN+rVV10 single point with Bader charges (3 atoms, 2,560 k-points): 31 s on 4 vCPUs (AMD EPYC)."]}}